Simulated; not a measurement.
{"formula": "TiGaSb", "space_group": "P4/nmm", "property": "magnetic ground state among collinear orders", "method": {"name": "r²SCAN", "program": "dft", "known_error": "On metals with no moment on V to Ni or in an f shell in our tests, it told rightly whether a magnet has a net moment or is an antiferromagnet in 4 of 7, gave moments to 7 of 18 that have no magnetic order, and made weak magnets' moments several times too large. Its competing phases and elements may have used any of our builds. Put on one zero, their energies agreed within 0.13 meV per atom in nine of ten, but about one magnetic run in fifty ended in another state."}, "notes": ["The moments are spins alone, and a site's is that within a sphere whose radius is about 0.4 of its atom's shortest bond.", "The values with spin–orbit coupling rest on a further run, with no atom moved and the spins started along c. All the others leave it out."], "caution": "Some of these results are doubtful; see the notes after them.", "values": {"magnetic_order": "ferromagnetic", "kind_of_order_is_decided_in_this_method": false, "net_moment_μB_per_formula_unit": 0.51, "magnetisation_T": 0.1, "site_moments_μB": {"Ti": 0.36}, "spin_polarisation_at_fermi_level_percent": -1, "with_spin_orbit": {"sizes_of_spin_moments_μB": {"Ti": 0.41}, "net_spin_moment_μB_per_formula_unit": 0.58}, "without_it_on_the_same_k_points": {"sizes_of_spin_moments_μB": {"Ti": 0.42}, "net_spin_moment_μB_per_formula_unit": 0.59}, "list_of_orders": [{"order": "spins opposed in all of the Ti–Ti pairs at 3.78 Å (0.2 μB on Ti)", "energy_meV_per_magnetic_atom": -1.7}, {"order": "parallel spins", "energy_meV_per_magnetic_atom": -1.0}, {"order": "no moments", "energy_meV_per_magnetic_atom": 0}]}, "structure": {"origin_choice": 2, "cell": {"a": 3.773, "c": 8.12}, "sites": [["Ti", "2c", 0.25, 0.25, 0.2627], ["Ga", "2a", 0.75, 0.25, 0], ["Sb", "2c", 0.25, 0.25, 0.6366]], "relaxed_in": "r²SCAN", "starting_structure": "a calculated one from the Alexandria database"}, "ground_state": {"method": "r²SCAN", "program": "dft", "energy_above_hull_meV_per_atom": 127}, "notes_on_the_results": {"notes": ["By their coarse meshes of k-points, the list's energies can be several meV off.", "The polarisation is averaged over about 0.1 eV, and is negative since it favours the minority spin.", "The magnetic order is undecided, since the lowest states are too close to rank with confidence. One of them has opposed spins and no net moment, and the values are for another. DFT often gives a metal weak moments that the real one lacks, so this one's may not be real.", "This is the lowest state found from eight collinear starts. The list's distances and energies, per Ti, are from rougher runs with fewer k-points, on the structure relaxed from parallel spins. With the two compared states relaxed and with the full k-points, the best other state lies 3.0 meV per Ti higher."]}}